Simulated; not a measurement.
{"material": "amorphous Ga₀.₉Ta₀.₁O₁.₆ on 4H-SiC", "family": "amorphous insulators on GaN and silicon carbide", "design": {"channel": "4H-SiC", "host": "Ga", "guest": "Ta", "share": 0.1, "nitrogen": 0}, "what": "one periodic stack of amorphous Ga₀.₉Ta₀.₁O₁.₆ and 4H-SiC(0001), with two interfaces", "formula": "Ga38Ta4C120H24O79Si120", "method": "Quenched from the melt with the learned potential PET-MAD, and partly relaxed in r²SCAN with the channel's inner planes held. The barriers use this stack's line-up, HSE06 edges for the channel, and dielectric-dependent PBE0 edges for the vibrating glass. The channel is two mirrored halves, whose backs are capped with hydrogen and face each other across a gap.", "check_against_measurements": {"summary": "Barriers for holes were compared with 18 photoemission values from three groups, mostly of simple oxides on GaN. A change of insulator within one group's values was 0.63 eV off, against 1.03 eV for predicting no change, but among the metal oxides alone it was hardly better than predicting no change. Barriers for electrons failed the same check (1.6 eV off, no better than no change), and oxynitrides, the interface's own dipole and the other properties are unchecked.", "properties": {"barrier for holes": {"bar": "missed, with an error in a change of 0.63 eV, where 0.5 was allowed and predicting no change gives 1.03", "least_change_taken_as_resolved": "0.65 eV"}}, "failed": {"barrier for electrons": "an error in a change of 1.63 eV, against a bar of 0.50 and 1.60 for predicting no change"}}, "known_limit": "Against 12 measured cases on GaN and SiC, ten of this method's conduction edges were within about 0.8 eV, as often high as low. MgO's was about 3 eV too low, and that of an oxide of Al and Ti 1.5 eV too high. So a change in the barrier for electrons between insulators was no better than predicting none.", "caveats": ["By our own rule, a cell is partly crystallised if its cations' strongest Bragg peak is over half a perfect crystal's. Glassy ones have 0.15 to 0.4 of it, and some lie between.", "The hybrid's gaps of these glasses can miss those of real films by about 2 eV either way. Silica's is 9.9 eV against a measured 8.9 (Afanas'ev and Stesmans, 2000), and MgO's barriers on GaN are 2.3 eV for holes and 0.1 for electrons, against a measured 1.2 and 2.8 (Supardan and colleagues, 2019)."], "quench_ps": 13.8, "partly_crystallised": false, "strongest_bragg_peak_of_the_cations": 0.246, "barriers_ev": {"electrons": -0.789, "holes": 2.648}, "r2scan_gap_at_one_k_point_ev": 1.872, "largest_force_left_ev_angstrom": 0.103, "structure_from_learned_potential": {"lattice_angstrom": [[9.228, 5.328, 0.0], [-9.228, 5.328, 0.0], [0.0, 0.0, 45.198]], "sites_fractional": [["Si", 0.0012, 0.5079, 0.6068], ["Si", 0.1668, 0.8397, 0.6054], ["Si", 0.9992, 0.0039, 0.6051], ["Si", 0.1632, 0.3411, 0.6076], ["Si", 0.3316, 0.6715, 0.6047], ["Si", 0.3343, 0.17, 0.6054], ["Si", 0.4938, 0.4982, 0.6077], ["Si", 0.6636, 0.8322, 0.6062], ["Si", 0.5056, 0.0046, 0.6077], ["Si", 0.668, 0.3392, 0.6071], ["Si", 0.8339, 0.6735, 0.6059], ["Si", 0.8324, 0.1723, 0.6079], ["C", 0.1657, 0.6715, 0.5918], ["C", 0.3366, 0.0037, 0.5928], ["C", 0.1661, 0.173, 0.593], ["C", 0.3308, 0.5026, 0.5925], ["C", 0.5005, 0.836, 0.5922], ["C", 0.5001, 0.3366, 0.5926], ["C", 0.6628, 0.6655, 0.5931], ["C", 0.8305, 0.0025, 0.5933], ["C", 0.6681, 0.1719, 0.5929], ["C", 0.8348, 0.5061, 0.5929], ["C", 0.9998, 0.8384, 0.5912], ["C", 0.9976, 0.3381, 0.5932], ["Si", 0.1661, 0.6671, 0.5504], ["Si", 0.3342, 0.0005, 0.5509], ["Si", 0.1667, 0.1682, 0.5509], ["Si", 0.3328, 0.4999, 0.5508], ["Si", 0.5004, 0.8341, 0.5506], ["Si", 0.5004, 0.3341, 0.5509], ["Si", 0.6655, 0.666, 0.551], ["Si", 0.8325, 0.0004, 0.551], ["Si", 0.6669, 0.1675, 0.5511], ["Si", 0.8338, 0.5009, 0.5509], ["Si", 0.9999, 0.8341, 0.5502], ["Si", 0.9993, 0.334, 0.5511], ["C", 0.1667, 0.5, 0.5368], ["C", 0.3333, 0.8333, 0.5368], ["C", 0.1667, 1.0, 0.5368], ["C", 0.3333, 0.3333, 0.5368], ["C", 0.5, 0.6667, 0.5368], ["C", 0.5, 0.1667, 0.5368], ["C", 0.6667, 0.5, 0.5368], ["C", 0.8333, 0.8333, 0.5368], ["C", 0.6667, 1.0, 0.5368], ["C", 0.8333, 0.3333, 0.5368], ["C", 0.0, 0.6667, 0.5368], ["C", 0.0, 0.1667, 0.5368], ["Si", 0.1667, 0.5, 0.4949], ["Si", 0.3333, 0.8333, 0.4949], ["Si", 0.1667, 1.0, 0.4949], ["Si", 0.3333, 0.3333, 0.4949], ["Si", 0.5, 0.6667, 0.4949], ["Si", 0.5, 0.1667, 0.4949], ["Si", 0.6667, 0.5, 0.4949], ["Si", 0.8333, 0.8333, 0.4949], ["Si", 0.6667, 1.0, 0.4949], ["Si", 0.8333, 0.3333, 0.4949], ["Si", 0.0, 0.6667, 0.4949], ["Si", 0.0, 0.1667, 0.4949], ["C", 0.1667, 0.6667, 0.481], ["C", 0.3333, 0.0, 0.481], ["C", 0.1667, 0.1667, 0.481], ["C", 0.3333, 0.5, 0.481], ["C", 0.5, 0.8333, 0.481], ["C", 0.5, 0.3333, 0.481], ["C", 0.6667, 0.6667, 0.481], ["C", 0.8333, 0.0, 0.481], ["C", 0.6667, 0.1667, 0.481], ["C", 0.8333, 0.5, 0.481], ["C", 0.0, 0.8333, 0.481], ["C", 0.0, 0.3333, 0.481], ["Si", 0.1667, 0.6667, 0.4392], ["Si", 0.3333, 0.0, 0.4392], ["Si", 0.1667, 0.1667, 0.4392], ["Si", 0.3333, 0.5, 0.4392], ["Si", 0.5, 0.8333, 0.4392], ["Si", 0.5, 0.3333, 0.4392], ["Si", 0.6667, 0.6667, 0.4392], ["Si", 0.8333, 0.0, 0.4392], ["Si", 0.6667, 0.1667, 0.4392], ["Si", 0.8333, 0.5, 0.4392], ["Si", 0.0, 0.8333, 0.4392], ["Si", 0.0, 0.3333, 0.4392], ["C", 1.0, 0.5, 0.4254], ["C", 0.1667, 0.8333, 0.4254], ["C", 0.0, 0.0, 0.4254], ["C", 0.1667, 0.3333, 0.4254], ["C", 0.3333, 0.6667, 0.4254], ["C", 0.3333, 0.1667, 0.4254], ["C", 0.5, 0.5, 0.4254], ["C", 0.6667, 0.8333, 0.4254], ["C", 0.5, 1.0, 0.4254], ["C", 0.6667, 0.3333, 0.4254], ["C", 0.8333, 0.6667, 0.4254], ["C", 0.8333, 0.1667, 0.4254], ["Si", 1.0, 0.5, 0.3835], ["Si", 0.1667, 0.8333, 0.3835], ["Si", 0.0, 0.0, 0.3835], ["Si", 0.1667, 0.3333, 0.3835], ["Si", 0.3333, 0.6667, 0.3835], ["Si", 0.3333, 0.1667, 0.3835], ["Si", 0.5, 0.5, 0.3835], ["Si", 0.6667, 0.8333, 0.3835], ["Si", 0.5, 1.0, 0.3835], ["Si", 0.6667, 0.3333, 0.3835], ["Si", 0.8333, 0.6667, 0.3835], ["Si", 0.8333, 0.1667, 0.3835], ["C", 0.1667, 0.6667, 0.3695], ["C", 0.3333, 0.0, 0.3695], ["C", 0.1667, 0.1667, 0.3695], ["C", 0.3333, 0.5, 0.3695], ["C", 0.5, 0.8333, 0.3695], ["C", 0.5, 0.3333, 0.3695], ["C", 0.6667, 0.6667, 0.3695], ["C", 0.8333, 0.0, 0.3695], ["C", 0.6667, 0.1667, 0.3695], ["C", 0.8333, 0.5, 0.3695], ["C", 0.0, 0.8333, 0.3695], ["C", 0.0, 0.3333, 0.3695], ["H", 0.1667, 0.6667, 0.3459], ["H", 0.3333, 0.0, 0.3459], ["H", 0.1667, 0.1667, 0.3459], ["H", 0.3333, 0.5, 0.3459], ["H", 0.5, 0.8333, 0.3459], ["H", 0.5, 0.3333, 0.3459], ["H", 0.6667, 0.6667, 0.3459], ["H", 0.8333, 0.0, 0.3459], ["H", 0.6667, 0.1667, 0.3459], ["H", 0.8333, 0.5, 0.3459], ["H", 0.0, 0.8333, 0.3459], ["H", 0.0, 0.3333, 0.3459], ["Si", 1.0, 0.5022, 0.9999], ["Si", 0.1698, 0.8399, 0.9982], ["Si", 0.0022, 0.0042, 0.0003], ["Si", 0.1656, 0.3346, 0.9991], ["Si", 0.3347, 0.6678, 0.9992], ["Si", 0.3373, 0.1689, 0.9992], ["Si", 0.5012, 0.4973, 0.0016], ["Si", 0.6709, 0.8353, 0.0001], ["Si", 0.5024, 0.002, 0.9999], ["Si", 0.6693, 0.3347, 1.0], ["Si", 0.8369, 0.6684, 0.9996], ["Si", 0.8347, 0.1703, 0.9998], ["C", 0.1695, 0.6715, 0.0123], ["C", 0.3353, 0.0016, 0.0134], ["C", 0.1708, 0.1703, 0.0135], ["C", 0.3343, 0.5015, 0.0135], ["C", 0.5014, 0.834, 0.0134], ["C", 0.5021, 0.333, 0.0143], ["C", 0.6686, 0.667, 0.014], ["C", 0.8345, 0.003, 0.0137], ["C", 0.6678, 0.1677, 0.014], ["C", 0.834, 0.5015, 0.014], ["C", 0.0029, 0.8359, 0.0135], ["C", 0.0007, 0.3353, 0.0142], ["Si", 0.1675, 0.668, 0.055], ["Si", 0.3332, 0.0001, 0.0553], ["Si", 0.1676, 0.1675, 0.0552], ["Si", 0.3331, 0.5003, 0.0555], ["Si", 0.5001, 0.8333, 0.0554], ["Si", 0.5002, 0.3331, 0.0559], ["Si", 0.6672, 0.6667, 0.0556], ["Si", 0.8334, 0.0007, 0.0555], ["Si", 0.6668, 0.1669, 0.0556], ["Si", 0.8333, 0.5002, 0.0556], ["Si", 0.0008, 0.8337, 0.0553], ["Si", 1.0, 0.3334, 0.0556], ["C", 0.1667, 0.5, 0.0695], ["C", 0.3333, 0.8333, 0.0695], ["C", 0.1667, 1.0, 0.0695], ["C", 0.3333, 0.3333, 0.0695], ["C", 0.5, 0.6667, 0.0695], ["C", 0.5, 0.1667, 0.0695], ["C", 0.6667, 0.5, 0.0695], ["C", 0.8333, 0.8333, 0.0695], ["C", 0.6667, 1.0, 0.0695], ["C", 0.8333, 0.3333, 0.0695], ["C", 0.0, 0.6667, 0.0695], ["C", 0.0, 0.1667, 0.0695], ["Si", 0.1667, 0.5, 0.1114], ["Si", 0.3333, 0.8333, 0.1114], ["Si", 0.1667, 1.0, 0.1114], ["Si", 0.3333, 0.3333, 0.1114], ["Si", 0.5, 0.6667, 0.1114], ["Si", 0.5, 0.1667, 0.1114], ["Si", 0.6667, 0.5, 0.1114], ["Si", 0.8333, 0.8333, 0.1114], ["Si", 0.6667, 1.0, 0.1114], ["Si", 0.8333, 0.3333, 0.1114], ["Si", 0.0, 0.6667, 0.1114], ["Si", 0.0, 0.1667, 0.1114], ["C", 0.1667, 0.6667, 0.1254], ["C", 0.3333, 0.0, 0.1254], ["C", 0.1667, 0.1667, 0.1254], ["C", 0.3333, 0.5, 0.1254], ["C", 0.5, 0.8333, 0.1254], ["C", 0.5, 0.3333, 0.1254], ["C", 0.6667, 0.6667, 0.1254], ["C", 0.8333, 0.0, 0.1254], ["C", 0.6667, 0.1667, 0.1254], ["C", 0.8333, 0.5, 0.1254], ["C", 0.0, 0.8333, 0.1254], ["C", 0.0, 0.3333, 0.1254], ["Si", 0.1667, 0.6667, 0.1671], ["Si", 0.3333, 0.0, 0.1671], ["Si", 0.1667, 0.1667, 0.1671], ["Si", 0.3333, 0.5, 0.1671], ["Si", 0.5, 0.8333, 0.1671], ["Si", 0.5, 0.3333, 0.1671], ["Si", 0.6667, 0.6667, 0.1671], ["Si", 0.8333, 0.0, 0.1671], ["Si", 0.6667, 0.1667, 0.1671], ["Si", 0.8333, 0.5, 0.1671], ["Si", 0.0, 0.8333, 0.1671], ["Si", 0.0, 0.3333, 0.1671], ["C", 1.0, 0.5, 0.1809], ["C", 0.1667, 0.8333, 0.1809], ["C", 0.0, 0.0, 0.1809], ["C", 0.1667, 0.3333, 0.1809], ["C", 0.3333, 0.6667, 0.1809], ["C", 0.3333, 0.1667, 0.1809], ["C", 0.5, 0.5, 0.1809], ["C", 0.6667, 0.8333, 0.1809], ["C", 0.5, 1.0, 0.1809], ["C", 0.6667, 0.3333, 0.1809], ["C", 0.8333, 0.6667, 0.1809], ["C", 0.8333, 0.1667, 0.1809], ["Si", 1.0, 0.5, 0.2228], ["Si", 0.1667, 0.8333, 0.2228], ["Si", 0.0, 0.0, 0.2228], ["Si", 0.1667, 0.3333, 0.2228], ["Si", 0.3333, 0.6667, 0.2228], ["Si", 0.3333, 0.1667, 0.2228], ["Si", 0.5, 0.5, 0.2228], ["Si", 0.6667, 0.8333, 0.2228], ["Si", 0.5, 1.0, 0.2228], ["Si", 0.6667, 0.3333, 0.2228], ["Si", 0.8333, 0.6667, 0.2228], ["Si", 0.8333, 0.1667, 0.2228], ["C", 0.1667, 0.6667, 0.2368], ["C", 0.3333, 0.0, 0.2368], ["C", 0.1667, 0.1667, 0.2368], ["C", 0.3333, 0.5, 0.2368], ["C", 0.5, 0.8333, 0.2368], ["C", 0.5, 0.3333, 0.2368], ["C", 0.6667, 0.6667, 0.2368], ["C", 0.8333, 0.0, 0.2368], ["C", 0.6667, 0.1667, 0.2368], ["C", 0.8333, 0.5, 0.2368], ["C", 0.0, 0.8333, 0.2368], ["C", 0.0, 0.3333, 0.2368], ["H", 0.1667, 0.6667, 0.2605], ["H", 0.3333, 0.0, 0.2605], ["H", 0.1667, 0.1667, 0.2605], ["H", 0.3333, 0.5, 0.2605], ["H", 0.5, 0.8333, 0.2605], ["H", 0.5, 0.3333, 0.2605], ["H", 0.6667, 0.6667, 0.2605], ["H", 0.8333, 0.0, 0.2605], ["H", 0.6667, 0.1667, 0.2605], ["H", 0.8333, 0.5, 0.2605], ["H", 0.0, 0.8333, 0.2605], ["H", 0.0, 0.3333, 0.2605], ["O", 0.5626, 0.8947, 0.6938], ["Ga", 0.6958, 0.8772, 0.718], ["O", 0.4018, 0.7268, 0.8573], ["O", 0.4654, 0.642, 0.9105], ["O", 0.7762, 0.2085, 0.8055], ["O", 0.3289, 0.1311, 0.858], ["O", 0.4311, 0.1051, 0.8036], ["O", 0.6738, 0.3469, 0.6423], ["O", 0.8469, 0.5549, 0.6934], ["O", 0.3792, 0.8539, 0.9097], ["O", 0.3471, 0.5853, 0.6899], ["O", 0.9142, 0.8256, 0.9106], ["O", 0.3391, 0.3212, 0.7884], ["Ga", 0.293, 0.663, 0.9208], ["O", 0.3577, 0.0222, 0.7452], ["Ga", 0.6738, 0.1614, 0.9395], ["O", 0.5183, 0.6459, 0.7984], ["O", 0.6608, 0.8198, 0.6433], ["Ga", 0.349, 0.6314, 0.7293], ["O", 0.6698, 0.4319, 0.8042], ["O", 0.2056, 0.3048, 0.8589], ["Ga", 0.8247, 0.6358, 0.9251], ["O", 0.765, 0.3917, 0.8611], ["O", 0.5249, 0.9989, 0.643], ["Ga", 0.8636, 0.6999, 0.7204], ["Ga", 0.4843, 0.2863, 0.7879], ["Ga", 0.9985, 0.683, 0.6649], ["Ta", 0.3674, 0.0026, 0.8395], ["O", 0.8458, 0.6938, 0.642], ["O", 0.3662, 0.3177, 0.9076], ["O", 0.1805, 0.1913, 0.6839], ["Ga", 0.36, 0.0002, 0.9347], ["Ga", 0.4088, 0.9274, 0.7731], ["O", 0.6786, 0.8525, 0.8581], ["Ga", 0.0549, 0.9226, 0.9394], ["O", 0.9282, 0.2014, 0.7543], ["O", 0.1536, 0.6906, 0.6913], ["Ga", 0.7375, 0.2226, 0.8436], ["O", 0.6522, 0.2028, 0.6972], ["Ga", 0.1654, 0.5292, 0.67], ["O", 0.354, 0.1719, 0.963], ["Ga", 0.4947, 0.498, 0.893], ["O", 0.8334, 0.1843, 0.9633], ["Ga", 0.5425, 0.8944, 0.883], ["O", 0.0003, 0.011, 0.9649], ["O", 0.0189, 0.8531, 0.6861], ["Ga", 0.4847, 0.7432, 0.6665], ["Ga", 0.2287, 0.6779, 0.8361], ["O", 0.0615, 0.5205, 0.8532], ["Ga", 0.4809, 0.1732, 0.7186], ["O", 0.8429, 0.0329, 0.6883], ["Ga", 0.6743, 0.0747, 0.6715], ["O", 0.35, 0.6664, 0.9619], ["O", 0.4743, 0.4863, 0.6439], ["Ga", 0.5226, 0.6614, 0.9495], ["O", 0.1797, 0.8632, 0.961], ["O", 0.6885, 0.0231, 0.9086], ["O", 0.6405, 0.4973, 0.9155], ["O", 0.5976, 0.9798, 0.77], ["Ga", 0.6547, 0.7094, 0.7677], ["O", 0.8384, 0.178, 0.6445], ["O", 0.5236, 0.1686, 0.9186], ["O", 0.3095, 0.0182, 0.6935], ["Ga", 0.7226, 0.5209, 0.8414], ["Ga", 0.8474, 0.8597, 0.6661], ["O", 0.0422, 0.1554, 0.908], ["Ga", 0.6871, 0.3849, 0.6814], ["O", 0.1536, 0.3565, 0.6442], ["O", 0.6685, 0.8248, 0.964], ["O", 0.9996, 0.0053, 0.6418], ["O", 0.0394, 0.9859, 0.8622], ["O", 0.3195, 0.8355, 0.8087], ["Ga", 0.8745, 0.1426, 0.8972], ["O", 0.9993, 0.5038, 0.9643], ["O", 0.0164, 0.5308, 0.6436], ["Ga", 0.0134, 0.2064, 0.6756], ["O", 0.6645, 0.3286, 0.9635], ["Ga", 0.0177, 0.802, 0.8757], ["O", 0.5543, 0.0477, 0.8549], ["O", 0.903, 0.2184, 0.8583], ["O", 0.5551, 0.5344, 0.8544], ["O", 0.8635, 0.9908, 0.8094], ["Ga", 0.0238, 0.3698, 0.9439], ["Ga", 0.0206, 0.3855, 0.7389], ["Ta", 0.2079, 0.8496, 0.7191], ["O", 0.2161, 0.5062, 0.8155], ["O", 0.1567, 0.3401, 0.9634], ["O", 0.7447, 0.7515, 0.6988], ["Ga", 0.8618, 0.9015, 0.8436], ["O", 0.9609, 0.6308, 0.8996], ["Ga", 0.1753, 0.0183, 0.666], ["O", 0.8613, 0.7182, 0.8456], ["Ga", 0.9526, 0.4658, 0.8879], ["O", 0.8512, 0.6777, 0.9639], ["O", 0.2225, 0.4749, 0.7518], ["Ta", 0.1979, 0.1657, 0.8857], ["Ga", 0.5338, 0.6876, 0.8387], ["O", 0.0424, 0.8007, 0.74], ["O", 0.7525, 0.6165, 0.7551], ["O", 0.7838, 0.9012, 0.755], ["Ga", 0.5078, 0.3201, 0.9391], ["O", 0.4998, 0.3362, 0.6957], ["O", 0.1576, 0.8472, 0.6413], ["Ga", 0.0927, 0.3686, 0.844], ["O", 0.1918, 0.828, 0.8556], ["O", 0.5014, 0.4903, 0.9647], ["Ga", 0.7617, 0.4497, 0.766], ["O", 0.0429, 0.3735, 0.6971], ["Ta", 0.7946, 0.072, 0.781], ["Ga", 0.3191, 0.4754, 0.7869], ["O", 0.1323, 0.4982, 0.9112], ["O", 0.2087, 0.0105, 0.9121], ["O", 0.8683, 0.3051, 0.9141], ["O", 0.5825, 0.2952, 0.7531], ["O", 0.5355, 0.698, 0.7377], ["O", 0.329, 0.1684, 0.6416], ["O", 0.307, 0.7711, 0.743], ["Ga", 0.3644, 0.327, 0.6684], ["O", 0.9312, 0.4782, 0.7533], ["O", 0.5071, 0.0084, 0.9633], ["O", 0.3267, 0.6755, 0.641]]}, "structure_after_r2scan": {"lattice_angstrom": [[9.228, 5.328, 0.0], [-9.228, 5.328, 0.0], [0.0, 0.0, 45.198]], "sites_fractional": [["Si", 0.0001, 0.5033, 0.6062], ["Si", 0.1663, 0.8367, 0.6055], ["Si", 0.9982, 0.0001, 0.6053], ["Si", 0.163, 0.3368, 0.6071], ["Si", 0.3308, 0.6682, 0.6053], ["Si", 0.3333, 0.1676, 0.6059], ["Si", 0.4943, 0.498, 0.6078], ["Si", 0.664, 0.8295, 0.6058], ["Si", 0.5046, 0.0021, 0.6078], ["Si", 0.6673, 0.3358, 0.6071], ["Si", 0.8336, 0.6695, 0.6056], ["Si", 0.8319, 0.168, 0.608], ["C", 0.1656, 0.6689, 0.5921], ["C", 0.3358, 0.0018, 0.5931], ["C", 0.1652, 0.1693, 0.5931], ["C", 0.3308, 0.5002, 0.5927], ["C", 0.4997, 0.8333, 0.5926], ["C", 0.4991, 0.335, 0.5932], ["C", 0.6631, 0.6631, 0.5929], ["C", 0.8306, 0.9998, 0.5933], ["C", 0.668, 0.1693, 0.593], ["C", 0.8339, 0.5026, 0.5928], ["C", 0.9993, 0.8355, 0.5913], ["C", 0.9972, 0.3344, 0.5932], ["Si", 0.1664, 0.667, 0.5505], ["Si", 0.3343, 0.0004, 0.551], ["Si", 0.1663, 0.1674, 0.5509], ["Si", 0.3328, 0.4996, 0.5508], ["Si", 0.5, 0.8334, 0.5507], ["Si", 0.4999, 0.3338, 0.5511], ["Si", 0.6655, 0.6653, 0.5508], ["Si", 0.8324, 0.9999, 0.5509], ["Si", 0.6671, 0.1671, 0.5512], ["Si", 0.8336, 0.5004, 0.5508], ["Si", 0.9999, 0.8337, 0.5502], ["Si", 0.9991, 0.3333, 0.551], ["C", 0.1667, 0.5, 0.5368], ["C", 0.3333, 0.8333, 0.5368], ["C", 0.1667, 1.0, 0.5368], ["C", 0.3333, 0.3333, 0.5368], ["C", 0.5, 0.6667, 0.5368], ["C", 0.5, 0.1667, 0.5368], ["C", 0.6667, 0.5, 0.5368], ["C", 0.8333, 0.8333, 0.5368], ["C", 0.6667, 1.0, 0.5368], ["C", 0.8333, 0.3333, 0.5368], ["C", 0.0, 0.6667, 0.5368], ["C", 0.0, 0.1667, 0.5368], ["Si", 0.1667, 0.5, 0.4949], ["Si", 0.3333, 0.8333, 0.4949], ["Si", 0.1667, 1.0, 0.4949], ["Si", 0.3333, 0.3333, 0.4949], ["Si", 0.5, 0.6667, 0.4949], ["Si", 0.5, 0.1667, 0.4949], ["Si", 0.6667, 0.5, 0.4949], ["Si", 0.8333, 0.8333, 0.4949], ["Si", 0.6667, 1.0, 0.4949], ["Si", 0.8333, 0.3333, 0.4949], ["Si", 0.0, 0.6667, 0.4949], ["Si", 0.0, 0.1667, 0.4949], ["C", 0.1667, 0.6667, 0.481], ["C", 0.3333, 0.0, 0.481], ["C", 0.1667, 0.1667, 0.481], ["C", 0.3333, 0.5, 0.481], ["C", 0.5, 0.8333, 0.481], ["C", 0.5, 0.3333, 0.481], ["C", 0.6667, 0.6667, 0.481], ["C", 0.8333, 0.0, 0.481], ["C", 0.6667, 0.1667, 0.481], ["C", 0.8333, 0.5, 0.481], ["C", 0.0, 0.8333, 0.481], ["C", 0.0, 0.3333, 0.481], ["Si", 0.1667, 0.6667, 0.4392], ["Si", 0.3333, 0.0, 0.4392], ["Si", 0.1667, 0.1667, 0.4392], ["Si", 0.3333, 0.5, 0.4392], ["Si", 0.5, 0.8333, 0.4392], ["Si", 0.5, 0.3333, 0.4392], ["Si", 0.6667, 0.6667, 0.4392], ["Si", 0.8333, 0.0, 0.4392], ["Si", 0.6667, 0.1667, 0.4392], ["Si", 0.8333, 0.5, 0.4392], ["Si", 0.0, 0.8333, 0.4392], ["Si", 0.0, 0.3333, 0.4392], ["C", 1.0, 0.5, 0.4254], ["C", 0.1667, 0.8333, 0.4254], ["C", 0.0, 0.0, 0.4254], ["C", 0.1667, 0.3333, 0.4254], ["C", 0.3333, 0.6667, 0.4254], ["C", 0.3333, 0.1667, 0.4254], ["C", 0.5, 0.5, 0.4254], ["C", 0.6667, 0.8333, 0.4254], ["C", 0.5, 1.0, 0.4254], ["C", 0.6667, 0.3333, 0.4254], ["C", 0.8333, 0.6667, 0.4254], ["C", 0.8333, 0.1667, 0.4254], ["Si", 1.0, 0.5, 0.3835], ["Si", 0.1667, 0.8333, 0.3835], ["Si", 0.0, 0.0, 0.3835], ["Si", 0.1667, 0.3333, 0.3835], ["Si", 0.3333, 0.6667, 0.3835], ["Si", 0.3333, 0.1667, 0.3835], ["Si", 0.5, 0.5, 0.3835], ["Si", 0.6667, 0.8333, 0.3835], ["Si", 0.5, 1.0, 0.3835], ["Si", 0.6667, 0.3333, 0.3835], ["Si", 0.8333, 0.6667, 0.3835], ["Si", 0.8333, 0.1667, 0.3835], ["C", 0.1667, 0.6667, 0.3695], ["C", 0.3333, 0.0, 0.3695], ["C", 0.1667, 0.1667, 0.3695], ["C", 0.3333, 0.5, 0.3695], ["C", 0.5, 0.8333, 0.3695], ["C", 0.5, 0.3333, 0.3695], ["C", 0.6667, 0.6667, 0.3695], ["C", 0.8333, 0.0, 0.3695], ["C", 0.6667, 0.1667, 0.3695], ["C", 0.8333, 0.5, 0.3695], ["C", 0.0, 0.8333, 0.3695], ["C", 0.0, 0.3333, 0.3695], ["H", 0.1667, 0.6667, 0.3459], ["H", 0.3333, 0.0, 0.3459], ["H", 0.1667, 0.1667, 0.3459], ["H", 0.3333, 0.5, 0.3459], ["H", 0.5, 0.8333, 0.3459], ["H", 0.5, 0.3333, 0.3459], ["H", 0.6667, 0.6667, 0.3459], ["H", 0.8333, 0.0, 0.3459], ["H", 0.6667, 0.1667, 0.3459], ["H", 0.8333, 0.5, 0.3459], ["H", 0.0, 0.8333, 0.3459], ["H", 0.0, 0.3333, 0.3459], ["Si", 0.9983, 0.4982, 0.9996], ["Si", 0.1687, 0.8354, 0.9988], ["Si", 0.001, 0.0004, 0.0], ["Si", 0.1641, 0.3307, 0.9992], ["Si", 0.3331, 0.6636, 0.9995], ["Si", 0.3356, 0.1656, 0.9993], ["Si", 0.5001, 0.4943, 0.0014], ["Si", 0.6692, 0.8319, 0.0001], ["Si", 0.5003, 0.9975, 0.0003], ["Si", 0.6674, 0.3307, 0.9998], ["Si", 0.836, 0.6653, 0.9998], ["Si", 0.8327, 0.1659, 0.0004], ["C", 0.1676, 0.667, 0.0123], ["C", 0.3341, 0.9986, 0.0135], ["C", 0.169, 0.1667, 0.0133], ["C", 0.3331, 0.4979, 0.0135], ["C", 0.5, 0.8306, 0.0134], ["C", 0.5011, 0.3303, 0.0141], ["C", 0.6679, 0.6643, 0.0138], ["C", 0.8336, 0.9996, 0.0136], ["C", 0.6661, 0.1643, 0.014], ["C", 0.8327, 0.4981, 0.0137], ["C", 0.0018, 0.8328, 0.0135], ["C", 0.9992, 0.3321, 0.0141], ["Si", 0.167, 0.667, 0.0551], ["Si", 0.3331, 0.9996, 0.0554], ["Si", 0.1673, 0.1669, 0.0552], ["Si", 0.3329, 0.4996, 0.0555], ["Si", 0.4997, 0.8326, 0.0555], ["Si", 0.5001, 0.3326, 0.0558], ["Si", 0.6671, 0.6662, 0.0556], ["Si", 0.8333, 1.0, 0.0555], ["Si", 0.6666, 0.1663, 0.0557], ["Si", 0.8329, 0.4994, 0.0555], ["Si", 0.0006, 0.8332, 0.0554], ["Si", 0.9997, 0.3329, 0.0556], ["C", 0.1667, 0.5, 0.0695], ["C", 0.3333, 0.8333, 0.0695], ["C", 0.1667, 1.0, 0.0695], ["C", 0.3333, 0.3333, 0.0695], ["C", 0.5, 0.6667, 0.0695], ["C", 0.5, 0.1667, 0.0695], ["C", 0.6667, 0.5, 0.0695], ["C", 0.8333, 0.8333, 0.0695], ["C", 0.6667, 1.0, 0.0695], ["C", 0.8333, 0.3333, 0.0695], ["C", 0.0, 0.6667, 0.0695], ["C", 0.0, 0.1667, 0.0695], ["Si", 0.1667, 0.5, 0.1114], ["Si", 0.3333, 0.8333, 0.1114], ["Si", 0.1667, 1.0, 0.1114], ["Si", 0.3333, 0.3333, 0.1114], ["Si", 0.5, 0.6667, 0.1114], ["Si", 0.5, 0.1667, 0.1114], ["Si", 0.6667, 0.5, 0.1114], ["Si", 0.8333, 0.8333, 0.1114], ["Si", 0.6667, 1.0, 0.1114], ["Si", 0.8333, 0.3333, 0.1114], ["Si", 0.0, 0.6667, 0.1114], ["Si", 0.0, 0.1667, 0.1114], ["C", 0.1667, 0.6667, 0.1254], ["C", 0.3333, 0.0, 0.1254], ["C", 0.1667, 0.1667, 0.1254], ["C", 0.3333, 0.5, 0.1254], ["C", 0.5, 0.8333, 0.1254], ["C", 0.5, 0.3333, 0.1254], ["C", 0.6667, 0.6667, 0.1254], ["C", 0.8333, 0.0, 0.1254], ["C", 0.6667, 0.1667, 0.1254], ["C", 0.8333, 0.5, 0.1254], ["C", 0.0, 0.8333, 0.1254], ["C", 0.0, 0.3333, 0.1254], ["Si", 0.1667, 0.6667, 0.1671], ["Si", 0.3333, 0.0, 0.1671], ["Si", 0.1667, 0.1667, 0.1671], ["Si", 0.3333, 0.5, 0.1671], ["Si", 0.5, 0.8333, 0.1671], ["Si", 0.5, 0.3333, 0.1671], ["Si", 0.6667, 0.6667, 0.1671], ["Si", 0.8333, 0.0, 0.1671], ["Si", 0.6667, 0.1667, 0.1671], ["Si", 0.8333, 0.5, 0.1671], ["Si", 0.0, 0.8333, 0.1671], ["Si", 0.0, 0.3333, 0.1671], ["C", 1.0, 0.5, 0.1809], ["C", 0.1667, 0.8333, 0.1809], ["C", 0.0, 0.0, 0.1809], ["C", 0.1667, 0.3333, 0.1809], ["C", 0.3333, 0.6667, 0.1809], ["C", 0.3333, 0.1667, 0.1809], ["C", 0.5, 0.5, 0.1809], ["C", 0.6667, 0.8333, 0.1809], ["C", 0.5, 1.0, 0.1809], ["C", 0.6667, 0.3333, 0.1809], ["C", 0.8333, 0.6667, 0.1809], ["C", 0.8333, 0.1667, 0.1809], ["Si", 1.0, 0.5, 0.2228], ["Si", 0.1667, 0.8333, 0.2228], ["Si", 0.0, 0.0, 0.2228], ["Si", 0.1667, 0.3333, 0.2228], ["Si", 0.3333, 0.6667, 0.2228], ["Si", 0.3333, 0.1667, 0.2228], ["Si", 0.5, 0.5, 0.2228], ["Si", 0.6667, 0.8333, 0.2228], ["Si", 0.5, 1.0, 0.2228], ["Si", 0.6667, 0.3333, 0.2228], ["Si", 0.8333, 0.6667, 0.2228], ["Si", 0.8333, 0.1667, 0.2228], ["C", 0.1667, 0.6667, 0.2368], ["C", 0.3333, 0.0, 0.2368], ["C", 0.1667, 0.1667, 0.2368], ["C", 0.3333, 0.5, 0.2368], ["C", 0.5, 0.8333, 0.2368], ["C", 0.5, 0.3333, 0.2368], ["C", 0.6667, 0.6667, 0.2368], ["C", 0.8333, 0.0, 0.2368], ["C", 0.6667, 0.1667, 0.2368], ["C", 0.8333, 0.5, 0.2368], ["C", 0.0, 0.8333, 0.2368], ["C", 0.0, 0.3333, 0.2368], ["H", 0.1667, 0.6667, 0.2605], ["H", 0.3333, 0.0, 0.2605], ["H", 0.1667, 0.1667, 0.2605], ["H", 0.3333, 0.5, 0.2605], ["H", 0.5, 0.8333, 0.2605], ["H", 0.5, 0.3333, 0.2605], ["H", 0.6667, 0.6667, 0.2605], ["H", 0.8333, 0.0, 0.2605], ["H", 0.6667, 0.1667, 0.2605], ["H", 0.8333, 0.5, 0.2605], ["H", 0.0, 0.8333, 0.2605], ["H", 0.0, 0.3333, 0.2605], ["O", 0.5463, 0.8527, 0.6914], ["Ga", 0.6794, 0.8469, 0.7172], ["O", 0.3875, 0.6978, 0.8563], ["O", 0.4596, 0.629, 0.9104], ["O", 0.7623, 0.177, 0.8051], ["O", 0.3154, 0.0981, 0.8582], ["O", 0.4175, 0.0751, 0.8036], ["O", 0.6729, 0.3444, 0.6422], ["O", 0.8393, 0.5336, 0.6929], ["O", 0.3689, 0.8336, 0.9095], ["O", 0.3325, 0.5434, 0.6897], ["O", 0.9075, 0.8023, 0.9107], ["O", 0.3257, 0.2919, 0.7872], ["Ga", 0.282, 0.6436, 0.9217], ["O", 0.3443, 0.9946, 0.745], ["Ga", 0.6667, 0.145, 0.9396], ["O", 0.5045, 0.6158, 0.798], ["O", 0.6626, 0.8112, 0.6429], ["Ga", 0.3336, 0.6032, 0.7282], ["O", 0.654, 0.4026, 0.8037], ["O", 0.1899, 0.272, 0.8573], ["Ga", 0.816, 0.6133, 0.926], ["O", 0.7513, 0.3619, 0.8601], ["O", 0.5217, 0.9993, 0.643], ["Ga", 0.8519, 0.6731, 0.7201], ["Ga", 0.4693, 0.2546, 0.7874], ["Ga", 0.9935, 0.6684, 0.6643], ["Ta", 0.3533, 0.9704, 0.8393], ["O", 0.8447, 0.6853, 0.642], ["O", 0.3556, 0.2978, 0.9066], ["O", 0.1697, 0.1773, 0.6845], ["Ga", 0.3529, 0.9828, 0.9348], ["Ga", 0.3921, 0.8966, 0.7726], ["O", 0.6643, 0.8209, 0.8587], ["Ga", 0.0438, 0.901, 0.9402], ["O", 0.9145, 0.1719, 0.7541], ["O", 0.1475, 0.6704, 0.6906], ["Ga", 0.7224, 0.1914, 0.8432], ["O", 0.64, 0.1766, 0.6968], ["Ga", 0.1572, 0.5097, 0.669], ["O", 0.351, 0.1657, 0.9631], ["Ga", 0.4852, 0.4807, 0.8935], ["O", 0.8296, 0.1764, 0.9635], ["Ga", 0.531, 0.8654, 0.8835], ["O", 0.9993, 0.0025, 0.9645], ["O", 0.0169, 0.8378, 0.6866], ["Ga", 0.4825, 0.6884, 0.6649], ["Ga", 0.2132, 0.6457, 0.8355], ["O", 0.0491, 0.488, 0.853], ["Ga", 0.468, 0.1494, 0.7175], ["O", 0.8289, 0.0116, 0.6884], ["Ga", 0.6624, 0.0435, 0.6714], ["O", 0.3476, 0.6599, 0.962], ["O", 0.475, 0.4955, 0.6452], ["Ga", 0.5209, 0.6574, 0.9496], ["O", 0.1777, 0.8535, 0.9614], ["O", 0.6768, 0.9997, 0.9086], ["O", 0.6314, 0.4786, 0.9154], ["O", 0.5811, 0.948, 0.7702], ["Ga", 0.639, 0.6784, 0.7669], ["O", 0.8373, 0.1655, 0.6449], ["O", 0.5165, 0.1523, 0.9187], ["O", 0.3012, 0.003, 0.6938], ["Ga", 0.7068, 0.4902, 0.8412], ["Ga", 0.8419, 0.8442, 0.6657], ["O", 0.0308, 0.1293, 0.9071], ["Ga", 0.6782, 0.3613, 0.6814], ["O", 0.1535, 0.3461, 0.644], ["O", 0.6655, 0.8216, 0.9639], ["O", 0.9958, 0.9968, 0.6424], ["O", 0.0263, 0.9569, 0.8617], ["O", 0.3007, 0.8035, 0.8079], ["Ga", 0.8627, 0.117, 0.8972], ["O", 0.9954, 0.495, 0.9638], ["O", 0.0126, 0.5195, 0.6432], ["Ga", 0.0003, 0.1867, 0.674], ["O", 0.6614, 0.3201, 0.9631], ["Ga", 0.0039, 0.7741, 0.8754], ["O", 0.541, 0.0168, 0.8548], ["O", 0.8877, 0.1866, 0.8578], ["O", 0.5414, 0.5069, 0.8544], ["O", 0.8407, 0.9548, 0.8092], ["Ga", 0.0131, 0.3533, 0.9447], ["Ga", 0.0057, 0.3551, 0.738], ["Ta", 0.1951, 0.8281, 0.7182], ["O", 0.1995, 0.4735, 0.8145], ["O", 0.1528, 0.3325, 0.9634], ["O", 0.7375, 0.7291, 0.6979], ["Ga", 0.8479, 0.8717, 0.8435], ["O", 0.9432, 0.6015, 0.8989], ["Ga", 0.1719, 0.0091, 0.6658], ["O", 0.8453, 0.6876, 0.8454], ["Ga", 0.944, 0.4413, 0.8877], ["O", 0.8543, 0.6753, 0.9638], ["O", 0.2071, 0.4475, 0.7512], ["Ta", 0.1881, 0.1406, 0.8855], ["Ga", 0.5206, 0.6594, 0.8382], ["O", 0.0301, 0.7726, 0.7398], ["O", 0.7383, 0.587, 0.7544], ["O", 0.7672, 0.8702, 0.7542], ["Ga", 0.502, 0.3043, 0.9391], ["O", 0.4912, 0.3177, 0.6951], ["O", 0.155, 0.8401, 0.6415], ["Ga", 0.0758, 0.3348, 0.8428], ["O", 0.1766, 0.7958, 0.8553], ["O", 0.5007, 0.4874, 0.9645], ["Ga", 0.7465, 0.4199, 0.7655], ["O", 0.0293, 0.3521, 0.6963], ["Ta", 0.7789, 0.0403, 0.7803], ["Ga", 0.3043, 0.4453, 0.786], ["O", 0.1232, 0.4792, 0.9114], ["O", 0.1996, 0.9919, 0.9128], ["O", 0.8598, 0.282, 0.9136], ["O", 0.5677, 0.2657, 0.7525], ["O", 0.5197, 0.6648, 0.7369], ["O", 0.3255, 0.1674, 0.6423], ["O", 0.2945, 0.7449, 0.7415], ["Ga", 0.3535, 0.3225, 0.6695], ["O", 0.916, 0.446, 0.7535], ["O", 0.5028, 0.9987, 0.9635], ["O", 0.3254, 0.6634, 0.6419]]}, "definitions": "The barrier for holes is the channel's valence edge less the insulator's, and that for electrons is the insulator's conduction edge less the channel's. By our own rule, the glass's valence edge passes over one filled level for every 20 anions, which in oxides usually puts it 0.2 to 0.7 eV under the highest, and with nitrogen can put it further. Its conduction edge passes over up to as many empty levels that are spread over fewer than ten atoms.", "run_times": ["r²SCAN and HSE06 on the channel's crystal (8 atoms): 8 s on 16 vCPUs (Intel Xeon).", "melt, quench and vibrations of the glass with PET-MAD, 6 runs (120 atoms): 2,611 to 5,065 s each on 4 vCPUs (AMD EPYC).", "r²SCAN relaxation of the glass in the DFT code, 6 runs (120 atoms): 136 to 478 s each on 16 vCPUs (AMD EPYC, Intel Xeon).", "levels of the glass in the DFT code, once with HSE06 and twice with dielectric-dependent PBE0, 6 runs (120 atoms): 366 to 683 s each on 16 vCPUs (AMD EPYC).", "melt and quench of the insulator on the channel with PET-MAD, 10 runs (289 atoms): 728 to 1,948 s each on 16 vCPUs (AMD EPYC, Intel Xeon).", "r²SCAN relaxation of the stack in the DFT code, 10 runs (385 atoms): 192 to 525 s each on 16 vCPUs (AMD EPYC, Intel Xeon)."]}